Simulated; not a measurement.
{"formula": "YbMnGe", "space_group": "Pnma", "property": "orbital make-up of the electronic states", "method": {"name": "r²SCAN, with Löwdin's projections of the states", "program": "our DFT code", "known_error": "In our tests on 61 crystals, our DFT code and VASP agreed within 0.05 eV on a centre and 1 point on a share nine times in ten, but another choice of orbitals often changes a share by 10 to 60% of itself, and typically moves a centre by 0.1 eV, or by 0.3 for an early metal's d and 0.7 for a metal's p."}, "notes": ["Our DFT code projects the states on free atoms' orbitals, made orthogonal by Löwdin's method, and our own script averages over energy, so counts and shares are approximate.", "A shell's centre is the mean energy of the middle 80% of its filled states, over all its element's atoms, and its marks are the means around their 10% and 90% points. Its count includes its share of the bonds, so a formally empty shell has one too.", "Energies are from the Fermi level, and states are counted down to −12 eV, or −17 for Yb 5d, Ge 4s and Ge 4p. A shell may have gaps between its marks, so its centre is a mean and needn't be a level. Weight in a distant band can pull a mark far out, and the centre too.", "Densities of states are of both spins, and are converged to about 5%, except beside narrow peaks and in dips. Those at the Fermi level are averaged over about 0.1 eV, so beside a steep edge they take in its tail.", "The rest of the states lies in shells that aren't named, such as most elements' outer s, or in no orbital, as between the atoms. Most metals' empty p shells aren't projected on, so their neighbours' counts and shares take in part of that weight.", "The d shell of Yb is wide enough to take in part of the neighbours' states, so its weight in the filled states and at the Fermi level can be too high.", "These states are calculated without spin–orbit coupling, which would split Yb 4f.", "The remaining notes are on the crystal's structure and ground state.", "r²SCAN binds trivalent Yb too weakly, by about 0.6 eV for each Yb atom beyond its usual error, and divalent YbCl₂ by 0.4, in our tests against measurement. It also puts Yb's filled 4f levels too high, which narrows the gap of a compound of divalent Yb or closes it.", "r²SCAN can give a metal moments that are too large, or that the real one lacks, and can choose the wrong order.", "r²SCAN's large moments on Mn made several metals' volumes over 5% too large in our tests."], "caution": "The crystal's structure or ground state is in some doubt; see the notes after the results.", "values": {"filled_shells": {"Yb 5d": {"electrons_per_atom": 1.9, "centre_eV": -3.61, "lower_mark_eV": -9.0, "upper_mark_eV": -0.7}, "Yb 4f": {"electrons_per_atom": 13.7, "centre_eV": -0.3, "lower_mark_eV": -0.4, "upper_mark_eV": -0.2}, "Mn 3d": {"electrons_per_atom": 5.5, "centre_eV": -3.44, "lower_mark_eV": -4.4, "upper_mark_eV": -1.4}, "Ge 4s": {"electrons_per_atom": 1.3, "centre_eV": -8.95, "lower_mark_eV": -9.7, "upper_mark_eV": -5.8}, "Ge 4p": {"electrons_per_atom": 3.4, "centre_eV": -2.65, "lower_mark_eV": -4.7, "upper_mark_eV": -1.1}}, "states_at_the_fermi_level_per_eV_per_atom": 0.61, "mean_states_per_eV_per_atom_in_ranges_from_the_fermi_level": {"−1.5 to 0 eV": 3.45, "−0.3 to 0 eV": 7.41, "0 to 0.3 eV": 0.47, "0 to 1.5 eV": 0.84}, "shares_at_the_fermi_level_percent": {"Yb 4f": 72, "Mn 3d": 10, "Yb 5d": 9, "Ge 4p": 6, "the rest": 3}, "states_at_the_fermi_level_per_eV_per_atom_of_its_element": {"Yb 5d": 0.17, "Yb 4f": 1.32, "Mn 3d": 0.19, "Ge 4s": 0.004, "Ge 4p": 0.1}}, "structure": {"cell": {"a": 7.136, "b": 4.249, "c": 7.926}, "sites": [["Yb", "4c", 0.0167, 0.25, 0.1854], ["Mn", "4c", 0.14, 0.25, 0.5632], ["Ge", "4c", 0.2755, 0.25, 0.8871]], "relaxed_in": "r²SCAN", "starting_structure": "a measured one from the Crystallography Open Database"}, "ground_state": {"method": "r²SCAN", "program": "our DFT code", "energy_above_hull_meV_per_atom": 0, "magnetic_order": "antiferromagnetic"}, "notes_on_the_results": {"notes": ["Within 1.5 eV of the Fermi level the density of states, per eV and atom and averaged over about 0.1 eV, is highest (16.90) at −0.30 eV. It stays above half of that from −0.42 to −0.18 eV. Within 1.5 eV of the Fermi level it is lowest (0.058) at −0.65 eV.", "The remaining notes are on the crystal's structure and ground state.", "Spin–orbit coupling takes the ground state's density of states at the Fermi level from 0.61 to 2.59 per eV per atom. So large a change may come from a sharp peak, and is then unreliable."]}, "run_times": {"this_property": ["Our DFT code, r²SCAN single point with density of states (12 atoms, 225 k-points, 1,296-point k-mesh for the density of states, spin-polarised): 4.4 min on 16 vCPUs (AMD EPYC)."]}}